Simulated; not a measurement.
{"formula": "C11H14BrNO3S", "space_group": "P-1", "property": "relaxed structure and formation energy", "method": {"name": "r²SCAN+rVV10", "program": "dft", "known_error": "On molecular and organic crystals with hydrogen in our tests, none with a Hubbard U, it put 14 formation energies 0.1 eV per atom below their measured enthalpies, and made volumes 5% too small, on average. Its competing phases and elements may have used any of our builds. Put on one zero, their energies agreed within 0.13 meV per atom in nine of ten, but about one magnetic run in fifty ended in another state."}, "notes": ["The hull is built from a list of measured and predicted phases of these elements, in the same method. Most of those were relaxed by a learned potential and then loosely by DFT, which in a few left the potential's cell as it was.", "The formation energy leaves out zero-point energy, which matters with so much hydrogen, and in our tests those of compounds rich in N–H bonds lay 0.06 to 0.19 eV per atom below their measured enthalpies.", "The cohesive energy is relative to free atoms, and not to free molecules.", "An organic compound can lie far above the hull and still keep, since its bonds change only over high barriers.", "The groups are judged by their atoms' distances, and leave out bonds to metals.", "A label such as C1 counts that element's sites, in the structure's order.", "The formation energy is relative to graphite, H₂ molecules, O₂ molecules, N₂ molecules, orthorhombic S₈ and solid Br₂.", "Our list of phases has no other structure of this formula, so none was compared.", "In a crystal of molecules, the gap in r²SCAN+rVV10 was typically 35 to 45% narrower than by G₀W₀ in our tests."], "structure": {"cell": {"a": 5.792, "b": 10.788, "c": 10.788, "alpha": 67.94, "beta": 79.37, "gamma": 87.62}, "sites": [["C", "2i", 0.0023, 0.2049, 0.1658], ["C", "2i", 0.0132, 0.594, 0.7895], ["C", "2i", 0.0921, 0.2854, 0.221], ["C", "2i", 0.1525, 0.1705, 0.5964], ["C", "2i", 0.1921, 0.7539, 0.8966], ["C", "2i", 0.2079, 0.5518, 0.8514], ["C", "2i", 0.2993, 0.634, 0.9046], ["C", "2i", 0.4227, 0.7961, 0.5109], ["C", "2i", 0.4038, 0.1759, 0.6219], ["C", "2i", 0.4305, 0.285, 0.6774], ["C", "2i", 0.4522, 0.0397, 0.7245], ["H", "2i", 0.0199, 0.1529, 0.6879], ["H", "2i", 0.0865, 0.1119, 0.1718], ["H", "2i", 0.119, 0.2669, 0.5204], ["H", "2i", 0.1323, 0.0928, 0.5568], ["H", "2i", 0.2423, 0.2532, 0.2705], ["H", "2i", 0.191, 0.068, 0.8752], ["H", "2i", 0.2421, 0.7937, 0.4963], ["H", "2i", 0.2871, 0.4573, 0.858], ["H", "2i", 0.3001, 0.2743, 0.768], ["H", "2i", 0.4528, 0.6064, 0.9519], ["H", "2i", 0.4089, 0.3827, 0.5995], ["H", "2i", 0.3955, 0.7172, 0.2965], ["H", "2i", 0.4397, 0.8714, 0.5537], ["H", "2i", 0.459, 0.6986, 0.5841], ["O", "2i", 0.1167, 0.8647, 0.079], ["O", "2i", 0.4089, 0.0386, 0.3016], ["O", "2i", 0.5235, 0.8084, 0.003], ["N", "2i", 0.3173, 0.0066, 0.8538], ["S", "2i", 0.2977, 0.8539, 0.9721], ["Br", "2i", 0.117, 0.5166, 0.283]], "relaxed_in": "r²SCAN+rVV10", "before_relaxation": {"source": "a measured one from the Crystallography Open Database", "space_group": "P-1", "cell": {"a": 6.066, "b": 10.858, "c": 11.092, "alpha": 68.19, "beta": 78.66, "gamma": 88.1}, "sites": [["C", "2i", 0.008, 0.2085, 0.1557], ["C", "2i", 0.0124, 0.5983, 0.7914], ["C", "2i", 0.0926, 0.2876, 0.2104], ["C", "2i", 0.1793, 0.17, 0.5986], ["C", "2i", 0.1807, 0.7548, 0.8993], ["C", "2i", 0.2013, 0.5601, 0.8458], ["C", "2i", 0.2864, 0.6387, 0.9005], ["C", "2i", 0.4128, 0.8031, 0.4982], ["C", "2i", 0.4154, 0.1724, 0.6284], ["C", "2i", 0.4365, 0.2799, 0.6826], ["C", "2i", 0.4476, 0.0366, 0.7305], ["H", "2i", 0.0686, 0.1536, 0.6782], ["H", "2i", 0.0778, 0.1309, 0.156], ["H", "2i", 0.1552, 0.254, 0.5331], ["H", "2i", 0.1665, 0.1008, 0.5657], ["H", "2i", 0.2193, 0.2636, 0.248], ["H", "2i", 0.2309, 0.0653, 0.872], ["H", "2i", 0.264, 0.8049, 0.4803], ["H", "2i", 0.2703, 0.4824, 0.8456], ["H", "2i", 0.3232, 0.2639, 0.7611], ["H", "2i", 0.4134, 0.6145, 0.9378], ["H", "2i", 0.4169, 0.3649, 0.6172], ["H", "2i", 0.4172, 0.7212, 0.2963], ["H", "2i", 0.4316, 0.871, 0.5318], ["H", "2i", 0.434, 0.7179, 0.5628], ["O", "2i", 0.112, 0.8668, 0.0741], ["O", "2i", 0.4237, 0.0428, 0.2927], ["O", "2i", 0.4965, 0.8098, 0.0007], ["N", "2i", 0.3085, 0.0038, 0.8551], ["S", "2i", 0.2841, 0.8552, 0.9709], ["Br", "2i", 0.1073, 0.5092, 0.2828]]}}, "values": {"formation_energy_eV_per_atom": -0.246, "energy_above_hull_meV_per_atom": 221, "cohesive_energy_eV_per_atom": 4.61, "band_gap_eV": 3.91, "gap_is_direct": false, "least_direct_gap_eV": 3.94, "density_g_per_cm3": 1.73, "volume_Å3_per_atom": 9.9, "magnetic_order": "none", "covalent_groups_of_non_metals_per_formula_unit": {"C11H14BrNO3S": 1}, "dimensions_of_bonding": 0, "is_polar": false, "nearest_neighbours_Å": {"H–N": 1.02, "C–H": 1.08, "C–O": 1.22, "C–C": 1.39, "O–S": 1.43, "C–Br": 1.9}, "neighbours": {"C1, C3, C6 and C7": "1 H at 1.08 Å and 2 C at 1.39 Å (C–C–C 118 to 119°)", "C2": "2 C at 1.39 Å (122° apart) and 1 Br at 1.90 Å", "C4, C8 and C10": "3 H at 1.09 Å and 1 C at 1.52 to 1.54 Å", "C5": "2 C at 1.39 Å (122° apart) and 1 S at 1.76 Å", "C9": "4 C (2 at 1.52, 1 at 1.53 and 1 at 1.54 Å)", "C11": "1 O at 1.22 Å, 1 N at 1.39 Å and 1 C at 1.52 Å", "H1, H2, H3, H4, H5, H7, H8, H9, H10, H11, H12, H13 and H14": "1 C at 1.08 to 1.09 Å", "H6": "1 N at 1.02 Å, facing 1 O at 1.95 Å (N–H···O 161°)", "O1 and O3": "1 S at 1.43 to 1.44 Å", "O2": "1 C at 1.22 Å", "N": "1 H at 1.02 Å, 1 C at 1.39 Å and 1 S at 1.65 Å (C–N–S 123°)", "S": "2 O at 1.43 and 1.44 Å (119° apart), 1 N at 1.65 Å and 1 C at 1.76 Å", "Br": "1 C at 1.90 Å"}, "lowest_mixture_of_other_formulas": [{"formula": "C", "share_of_atoms": 0.323}, {"formula": "H2O", "space_group": "R-3", "share_of_atoms": 0.29, "formation_energy_eV_per_atom": -1.067, "structure_is_from": "the Materials Project"}, {"formula": "NH4Br", "space_group": "P-43m", "share_of_atoms": 0.194, "formation_energy_eV_per_atom": -0.6, "structure_is_from": "the Materials Project"}, {"formula": "CH4", "space_group": "I-43m", "share_of_atoms": 0.161, "formation_energy_eV_per_atom": -0.258, "structure_is_from": "the Materials Project"}, {"formula": "S", "share_of_atoms": 0.032}], "energy_above_that_mixture_meV_per_atom": 221}, "measured": ["Measured at 299 K: a = 6.066 Å, b = 10.858 Å, c = 11.092 Å, α = 68.19°, β = 78.66° and γ = 88.10° (Gowda et al., Acta Crystallographica E, 2008; COD 2218922). The relaxed volume is 7.6% smaller. In the measured cell, the relaxed fractional coordinates put every atom but H within 0.17 Å of its measured place, and every H within 0.32 Å. A measured place of H is often rough, above all where it was found with X-rays, which hardly see H and put it too near the atom that it is bonded to."], "notes_on_the_results": {"notes": ["DFT reaches this structure both by itself and after a learned potential has taken the relaxation's first steps. No distortion of lower symmetry was looked for, except any that an order of spins or orbitals brings, so the crystal may be unstable against one.", "Its volume ends 8% smaller than in the measured structure from which it began. The calculation leaves out thermal and zero-point expansion.", "The strongest bonds, judged by their lengths, form separate C₁₁H₁₄O₃NSBr groups, and the shortest contact between those is H–O at 1.95 Å. Between atoms other than H it is O–N at 2.93 Å.", "No moments survive from a start with parallel spins.", "The band gap is indirect, from the zone-boundary point k = (0.5, −0.5, 0) to the zone-boundary point k = (0.5, 0, 0.5). The least direct gap lies at the zone-boundary point k = (0.5, 0, 0.5). Here k is in the reciprocal axes of the conventional cell."]}, "run_times": {"relaxation_and_ground_state": ["The learned potential PET-MAD, first guess at the structure, which DFT may not use (62 atoms): 46 s on 4 vCPUs (AMD EPYC).", "r²SCAN+rVV10 single point, 2 runs (62 atoms, 16 k-points, spin-polarised): 15 s each on 16 vCPUs (AMD EPYC).", "r²SCAN+rVV10 relaxation, 5 runs (62 atoms): from 12 s (16 k-points, 2 steps) to 33 s (16 k-points, 13 steps) on 16 vCPUs (AMD EPYC), summing to 1.9 min.", "r²SCAN+rVV10 single point with band energies, 3 runs (62 atoms, 16 k-points): from 11 s (bands at 15 k-points) to 34 s (bands at 82 k-points) on 16 vCPUs (AMD EPYC), summing to 68 s.", "Together these used 59 vCPU-minutes."]}}